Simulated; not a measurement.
{"formula": "GeNb3S6", "space_group": "P6_3/mcm", "property": "surface energy and work function", "of": {"face": "(0 0 0 1)", "termination": "half a plane of Ge, with 3 S at 1.83 Å beneath it as cut"}, "method": {"name": "r²SCAN on a slab", "program": "dft", "known_error": "In our r²SCAN tests, work functions were 0.2 eV too low on average and up to 0.7 (37 faces of 16 crystals), and five elements' mean surface energies within 21% of measurement; compounds' are untested."}, "notes": ["The surface stress is rough: in our test on one face of a metal, it went from 0.8 to 1.9 N/m with the mesh and the thickness.", "The cut leaves half of one plane on each side, and a face that ends in a whole plane can have very different values.", "The cut breaks 10.3 Ge–S (2.67 Å) bonds per nm², for the two new faces together.", "The slab is bare and stoichiometric. A learned potential (PET-OMat) chose its cut and starting positions, from which r²SCAN relaxed it. A reconstruction may have been missed, and no other thickness was tried."], "caution": "Some of these results are doubtful; see the notes after them.", "values": {"surface_energy_J_per_m2": 0.11, "work_function_eV": 4.91, "tensile_surface_stress_averaged_over_directions_N_per_m": -0.1, "outer_atoms_move_out_from_slab_middle_A": {"Ge": -0.45}}, "structure": {"cell": {"a": 5.81, "c": 13.557}, "sites": [["Ge", "2b", 0, 0, 0], ["Nb", "2a", 0, 0, 0.25], ["Nb", "4c", "1/3", "2/3", 0.25], ["S", "12k", 0.3339, 0, 0.135]], "relaxed_in": "r²SCAN", "starting_structure": "a measured one from the Crystallography Open Database", "slab": {"atoms": 40, "thickness_A": 13.6, "surface_cell": {"a": 5.81, "b": 10.06, "gamma": 90.0}}}, "ground_state": {"method": "r²SCAN", "program": "dft", "energy_above_hull_meV_per_atom": 0, "magnetic_order": "none"}, "notes_on_the_results": {"notes": ["The surface energy is so low that long-range dispersion forces, which r²SCAN lacks, may add much to it.", "The atoms of so soft a crystal can stay where the learned potential left them, with forces under the limit, so the outer atoms' moves are unsure."]}, "run_times": {"this_property": ["The learned potential PET-OMat, first guess at the structure, which DFT may not use (20 atoms): 13 s on 4 vCPUs (AMD EPYC).", "The learned potential PET-OMat, screening and relaxations of candidate slabs, 2 runs: 4.0 min (at most 200 atoms, 2 faces) and 5.7 min (at most 112 atoms, 12 faces) on 16 vCPUs.", "r²SCAN relaxation in a fixed cell (40 atoms, 28 k-points, cell with vacuum, 6 steps): 42 s on 16 vCPUs (AMD EPYC).", "r²SCAN single point, 2 runs (40 atoms): 52 s (300 k-points) and 54 s (60 k-points, cell with vacuum) on 16 vCPUs (AMD EPYC).", "Together these used 3.3 vCPU-hours."]}}